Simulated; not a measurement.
{"formula": "NaMnScF6", "space_group": "P4_2nm", "property": "refractive index and optical absorption", "method": {"name": "r²SCAN+U by independent particles, moved to HSE06's gap, without excitons, local fields, phonons or spin–orbit coupling", "program": "dft", "known_error": "We have no test on magnets, and in our tests on 54 other crystals with direct gaps over 1.2 eV, it missed the refractive index measured below the gap by 3% on average."}, "notes": ["In a magnet one shift for all transitions is crude, and those within an ion's own shell, which colour many such crystals, are missing.", "The onsets share the error of HSE06's gap. We have no test on such salts of divalent manganese, and in our tests on ten ionic halides without moments, to which it gave 4 to 6 eV, HSE06 was 1.1 to 2.6 eV narrower than the measured band gap.", "The remaining notes are on the crystal's structure and ground state.", "In our tests on five chlorides and bromides, the gap in r²SCAN with a U was up to 1.5 eV too narrow. We have tested no fluoride, whose gap may be several eV too narrow.", "r²SCAN+U can choose the wrong magnetic order, or give one to a crystal that really has none."], "caution": "The crystal's structure or ground state is in some doubt; see the notes after the results.", "structure": {"cell": {"a": 4.945, "c": 9.881}, "sites": [["Na", "2a", 0, 0, 0], ["Mn", "2a", 0, 0, 0.331], ["Sc", "2a", 0, 0, 0.6663], ["F", "4c", 0.1825, 0.1825, 0.5064], ["F", "4c", 0.1992, 0.1992, 0.8148], ["F", "4c", 0.2109, 0.2109, 0.1759]], "relaxed_in": "r²SCAN+U (U = 1.7 eV on Mn)", "starting_structure": "a calculated one from the Alexandria database"}, "values": {"refractive_index_at_long_wavelengths": 1.46, "electronic_permittivity": 2.13, "refractive_index_at_589_nm": 1.47, "refractive_index_at_589_nm_by_polarisation": {"across c": 1.46, "along c": 1.49}, "birefringence_at_long_wavelengths": 0.024, "birefringence_at_589_nm": 0.025, "abbe_number": 70, "onset_of_direct_absorption_at_1_per_μm_eV": 6.03, "onset_above_band_gap_eV": 0.15, "onset_of_direct_absorption_at_10_per_μm_eV": 7.43, "direct_absorption_at_589_nm_per_μm": 0, "efficiency_of_an_ideal_solar_cell_0.5_μm_thick_by_direct_absorption_percent": 0.0}, "ground_state": {"method": "r²SCAN+U", "program": "dft", "energy_above_hull_meV_per_atom": 4, "magnetic_order": "ferromagnetic", "kind_of_order_is_decided_in_this_method": false}, "notes_on_the_results": {"notes": ["Every transition is moved up by 1.21 eV, which makes the least direct gap 6.02 eV, as in HSE06. The band gap in HSE06 is 5.87 eV, and without phonons nothing is absorbed between the two.", "The transition across r²SCAN+U's least direct gap, at Γ, is forbidden or nearly so: its Kane energy 2|p|²/m is under 0.01 eV. The first transition at that point whose mean Kane energy is 1 eV or more lies 2.91 eV higher.", "The polarisations' onsets lie close together: their spread, from where one reaches 1 per μm to where all do, is 0.01 eV.", "Up to 13 eV, the mean ε₂, smoothed by 0.1 eV, has 5 peaks, of which the lowest in energy and the most prominent are 0.30 at 6.2 eV, 0.58 at 8.3 eV, 2.3 at 9.4 eV and 2.5 at 11.8 eV.", "The remaining notes are on the crystal's structure and ground state.", "The magnetic order is undecided, since the lowest states are too close to rank with confidence.", "The gap depends on the order: in r²SCAN+U and on the same k-points, another state, with opposed spins and no net moment, has a gap that is 0.15 eV wider."]}, "run_times": {"this_property": ["HSE06 single point with band energies (18 atoms, 32 k-points, bands at 2 k-points, spin-polarised): 23 s on 16 vCPUs (AMD EPYC).", "r²SCAN+U single point with independent-particle optics (18 atoms, 192 k-points, 48-point k-mesh for the optics, 155 bands, k·p interpolation between the k-points, spin-polarised): 35 s on 16 vCPUs (Intel Xeon).", "r²SCAN+U single point with independent-particle optics (18 atoms, 192 k-points, 1 k-point for the optics, 54 empty bands, spin-polarised): 55 s on 16 vCPUs (Intel Xeon).", "Together these used 30 vCPU-minutes."]}}